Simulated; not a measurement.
{"formula": "NaBa4Bi3O12", "space_group": "Im-3m", "property": "Seebeck coefficient against doping and temperature", "of": {"carriers": "electrons"}, "method": {"name": "Boltzmann equation at a constant relaxation time, on r²SCAN's bands with spin–orbit coupling", "program": "The DFT code and BoltzTraP2 26.3.1", "known_error": "In our only tests with gaps over 1 eV in r²SCAN, on three oxides and TiCoSb, whose gaps reach 2.2 eV, it fell short of all 14 measured coefficients, typically by a third."}, "notes": ["BoltzTraP2 interpolated the bands from 47 k-points that symmetry leaves distinct, and misses further points near the edges by about 2 meV.", "Each mass is that of one parabolic band with as many electrons and the same conductivity or Seebeck coefficient. Those are of the electrons alone, and count the undoped crystal's own among them.", "While one sign of carrier conducts, the coefficient depends on how the relaxation time changes with energy, and not on its length. The second set of values has scattering in proportion to the density of states, which in doped crystals missed measurements by more, nearly always falling short, and sometimes had the wrong sign.", "The highest power factor is sought among the dopings of 10¹⁷ to 10²¹ per cm³ that give the coefficient the carriers' own sign, and leave the Fermi level within 0.5 eV of the gap.", "Doping only moves the Fermi level in the static crystal's bands, which is crude at 10²¹ per cm³. Phonon drag and polarons are left out, and whether the crystal can be so doped or so heated isn't calculated.", "The remaining notes are on the crystal's structure and ground state.", "The gap in r²SCAN is typically 20 to 30% too narrow, by our tests."], "caution": "Some of these results are doubtful; see the notes after them.", "structure": {"cell": {"a": 8.559}, "sites": [["Na", "2a", 0, 0, 0], ["Ba", "8c", 0.25, 0.25, 0.25], ["Bi", "6b", 0, 0.5, 0.5], ["O", "12d", 0.25, 0, 0.5], ["O", "12e", 0.2663, 0, 0]], "relaxed_in": "r²SCAN", "starting_structure": "a calculated one from the Materials Project"}, "values": {"net_doping_per_cm3": [1e+18, 1e+19, 1e+20, 1e+21], "seebeck_coefficient_microvolt_per_K": {"300 K": [-351, -167, -48, null], "600 K": [-443, -250, -93, null], "900 K": [-493, -303, -131, null]}, "seebeck_coefficient_with_scattering_by_density_of_states_microvolt_per_K": {"300 K": [-299, -124, -25, null], "600 K": [-389, -199, -54, null], "900 K": [-439, -247, -82, null]}, "conductivity_over_relaxation_time_1e18_per_ohm_m_s": {"300 K": [0.082, 0.8, 7.0, null], "600 K": [0.077, 0.76, 6.9, null], "900 K": [0.075, 0.72, 6.6, null]}, "undoped_seebeck_coefficient_microvolt_per_K": {"900 K": -515}, "undoped_seebeck_coefficient_with_scattering_by_density_of_states_microvolt_per_K": {"900 K": -596}, "undoped_conductivity_over_relaxation_time_1e18_per_ohm_m_s": {"900 K": 0.013}, "undoped_carriers_of_each_sign_per_cm3": {"900 K": 1.6e+17}, "fermi_level_above_the_conduction_band_bottom_eV": {"300 K": [-0.04, 0.04, 0.22, null], "600 K": [-0.14, -0.01, 0.2, null], "900 K": [-0.25, -0.07, 0.18, null]}, "conductivity_mass_in_electron_masses": {"300 K": [0.34, 0.35, 0.4, null], "600 K": [0.37, 0.37, 0.41, null], "900 K": [0.39, 0.39, 0.43, null]}, "seebeck_mass_in_electron_masses": {"300 K": [0.33, 0.33, 0.35, null], "600 K": [0.34, 0.34, 0.36, null], "900 K": [0.35, 0.35, 0.36, null]}, "highest_power_factor_over_relaxation_time_1e10_W_per_m_K2_s": {"300 K": 2.3, "600 K": 6.3, "900 K": 11}, "doping_at_that_power_factor_per_cm3": {"300 K": 2e+19, "600 K": 5e+19, "900 K": 9e+19}, "seebeck_coefficient_at_that_power_factor_microvolt_per_K": {"300 K": -135, "600 K": -135, "900 K": -136}, "gap_of_these_bands_eV": 1.15}, "ground_state": {"method": "r²SCAN", "program": "dft", "energy_above_hull_meV_per_atom": 0, "magnetic_order": "none"}, "notes_on_the_results": {"notes": ["The bands have a gap of 1.15 eV, against a gap of 1.12 eV without spin–orbit coupling.", "Within 0.3 eV of their bottom, the conduction bands have minima at Γ (one valley).", "The undoped values hang on the gap, and the coefficient above all on the assumption that electrons and holes have the same relaxation time. At 300 and 600 K the gap is too wide for the sums to give them.", "A null Seebeck coefficient at one doping is where the Fermi level would lie over 0.5 eV beyond the gap, which wasn't calculated."]}, "run_times": {"this_property": ["r²SCAN+SOC single point with band energies, 3 runs (20 atoms, 3×3×3 k-mesh): from 9 s (bands at 8 k-points) to 29 s (bands at 57 k-points) on 16 vCPUs (AMD EPYC), summing to 49 s.", "BoltzTraP2, band interpolation and Boltzmann transport (20 atoms, 19 bands, 47 irreducible k-points): 7 s on 4 vCPUs (AMD EPYC).", "BoltzTraP2, band interpolation and search for valleys (20 atoms, 19 bands, 47 irreducible k-points): 3 s on 4 vCPUs (AMD EPYC).", "Together these used 14 vCPU-minutes."]}}